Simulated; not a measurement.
{"formula": "MoF5", "space_group": "C2/m", "property": "relaxed structure and ground state", "method": {"name": "HSEsol", "program": "dft", "in_general": "The crystal is relaxed with density functional theory in a plane-wave PAW code, using HSEsol, a hybrid of PBEsol with a quarter of exact exchange at short range, with spin. DFT starts from a learned potential's guess (PET-MAD or PET-OMat) where that lies near the starting structure, and from the starting structure too where the guess goes far. A few collinear magnetic orders are tried wherever a moment survives, and the relaxation keeps the starting symmetry unless such an order lowers it. All this is at 0 K, for perfectly ordered crystals, without zero-point energy, spin–orbit coupling, a Hubbard U or long-range dispersion forces. Here r²SCAN relaxes each crystal first and searches its magnetic orders. HSEsol then relaxes it again on a coarser k-mesh, and its energy is corrected to the usual mesh by the change that r²SCAN shows between the two. In HSE06, where we tested it, that leaves an error of about 2 meV per atom in an insulator, and up to 20 in a metal. Where both functionals give a crystal no moments and a gap of over 0.15 eV, and r²SCAN shows that the coarser mesh displaces its structure, that is corrected in the same way.", "caveats": ["HSEsol keeps HSE06's screening length, which HSE06's authors chose partly by its agreement with 13 solids' measured band gaps, and this crystal may have been among them."]}, "caution": "Some of these results are doubtful; see the notes after them.", "values": {"volume_Å3_per_atom": 18.41, "density_g_per_cm3": 2.87, "formation_energy_eV_per_atom": -2.577, "band_gap_eV": 2.45, "least_direct_gap_eV": 2.48, "magnetic_order": "ferrimagnetic", "net_spin_moment_μB_per_formula_unit": 0.0, "largest_atomic_spin_moment_μB": 0.47}, "structure": {"cell": {"a": 10.135, "b": 14.46, "c": 6.03, "beta": 88.79}, "sites": [["Mo", "4g", 0, 0.1992, 0], ["Mo", "4i", 0.2561, 0, 0.7826], ["F", "4i", 0.1508, 0, 0.5475], ["F", "4i", 0.3038, 0, 0.0672], ["F", "8j", 0.0753, 0.1765, 0.2608], ["F", "8j", 0.1164, 0.2863, 0.9016], ["F", "8j", 0.1289, 0.1002, 0.8912], ["F", "8j", 0.132, 0.4097, 0.3135]], "relaxed_in": "HSEsol", "starting_structure": "a calculated one from the Materials Project", "before_relaxation": {"space_group": "C2/m", "cell": {"a": 9.505, "b": 14.109, "c": 5.052, "beta": 96.62}, "sites": [["Mo", "4g", 0, 0.2069, 0], ["Mo", "4i", 0.2596, 0, 0.7422], ["F", "4i", 0.1328, 0, 0.4434], ["F", "4i", 0.3372, 0, 0.0886], ["F", "8j", 0.1055, 0.1878, 0.3192], ["F", "8j", 0.1186, 0.2966, 0.8807], ["F", "8j", 0.1272, 0.1024, 0.8696], ["F", "8j", 0.1272, 0.4053, 0.3667]]}}, "notes_on_the_results": {"notes": ["Relaxed MoF₅: space group C2/m, 24 atoms in the primitive cell, 18.41 Å³ per atom, 2.87 g/cm³", "Neighbours: Mo1 and Mo2 have 6 F (4 at 1.79 to 1.82 and 2 at 2.04 Å) [MoF₆ octahedron, uneven bonds, angles 83 to 97°]. F1, F2, F3, F4 and F6 have 1 Mo at 1.79 to 1.82 Å. F5 has 2 Mo at 2.04 Å (179° apart).", "The strongest bonds, judged by their lengths, form separate Mo₄F₂₀ groups, and the shortest contact between those is F–F at 3.06 Å.", "Formation energy: −2.577 eV per atom, from bcc Mo (space group Im-3m) and F₂ molecules.", "Magnetism: ferrimagnetic, with no net moment. Its opposed Mo moments are equal, as in an antiferromagnet, and it counts as ferrimagnetic only because no symmetry relates their sites. Spins are opposed in all of the Mo1–Mo2 pairs at 4.07 Å and in all at 5.19 Å. The pairs that F bridges at over 140° are Mo–F–Mo at 4.07 Å (179°), all opposed. The moments within atomic spheres, whose radii are about 0.4 of each atom's shortest bond and so grow with it, are Mo1 0.47, Mo2 −0.47, F4 0.06, F6 −0.06 μB. r²SCAN searched the magnetic orders from 23 collinear starts, and its best with opposed spins was then relaxed in HSEsol, as were parallel spins. In HSEsol it lies 23 meV per Mo below them. In r²SCAN itself, the best order with opposed spins lies 29 meV per Mo below parallel spins.", "r²SCAN had relaxed the crystal to 14.60 Å³ per atom.", "Band gap (HSEsol): 2.45 eV, from the top of the valence bands at Γ in the spin of the negative moments to the bottom of the conduction bands at Γ in the other. The least direct gap within one spin is 2.48 eV, at the zone-boundary point k = (0.5, 0.5, 0.5). On this structure r²SCAN's gap is 0.86 eV, and its least direct gap within one spin is 0.88 eV. Here k is in the reciprocal axes of the conventional cell."], "on_the_method": {"caveats": ["Its layers, chains or molecules are all but unbound in this functional, so its volume probably depends on where the relaxation stopped."]}}, "run_times": {"this_calculation": ["r²SCAN single point, 33 runs (spin-polarised): from 5 s (24 atoms, 45 k-points, light settings) to 32 s (48 atoms, 3×3×3 k-mesh, light settings) on 16 vCPUs, summing to 6.7 min.", "r²SCAN single point (24 atoms, 45 k-points, light settings): 10 s on 4 vCPUs (AMD EPYC).", "r²SCAN relaxation, 6 runs (spin-polarised): from 12 s (24 atoms, 120 k-points, 2 steps) to 32 s (48 atoms, 3×3×3 k-mesh, 9 steps) on 16 vCPUs (AMD EPYC), summing to 2.1 min.", "HSEsol single point, 4 runs (24 atoms, 24 k-points, spin-polarised): 2.7 to 2.9 min each on 16 vCPUs (AMD EPYC), summing to 11 min.", "PBEsol+U single point, 4 runs (24 atoms, 9 k-points, spin-polarised): 6 to 7 s each on 4 vCPUs (AMD EPYC), summing to 27 s.", "PBEsol+U search for the lowest filling of the orbitals, 2 runs (24 atoms, 9 k-points, spin-polarised, light settings): 59 to 89 s each on 4 vCPUs (AMD EPYC).", "HSEsol relaxation, 4 runs (24 atoms, 24 k-points, spin-polarised): from 5.4 min (2 steps) to 2.1 h (20 steps) on 16 vCPUs, summing to 3.4 h.", "r²SCAN single point with band energies, 2 runs (24 atoms, 90 k-points, spin-polarised): 20 s (bands at 78 k-points) and 24 s (bands at 107 k-points) on 16 vCPUs (AMD EPYC).", "HSEsol single point with band energies (24 atoms, 16 k-points, bands at 4 k-points, spin-polarised): 2.6 min on 16 vCPUs (AMD EPYC).", "Together these used 62 vCPU-hours."]}}